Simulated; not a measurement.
{"formula": "FeCo2", "space_group": "P2/m", "property": "relaxed structure and formation energy", "method": {"name": "r²SCAN", "program": "dft", "known_error": "On magnetic metals in our tests, it missed measured formation enthalpies by 0.08 eV per atom and volumes by 2% on average. Its competing phases and elements may have used any of our builds. Put on one zero, their energies agreed within 0.13 meV per atom in nine of ten, but about one magnetic run in fifty ended in another state."}, "notes": ["A learned potential took the relaxation's first steps, and DFT finished it. No distortion of lower symmetry was looked for, except any that an order of spins or orbitals brings, so the crystal may be unstable against one.", "The hull is built from a list of measured and predicted phases of these elements, in the same method. Most of those were relaxed by a learned potential and then loosely by DFT, which in a few left the potential's cell as it was.", "In our tests the cohesive energies of 22 transition metals missed by 0.4 eV per atom on average, and a compound carries its elements' errors in proportion.", "The states at the Fermi level are averaged over about 0.1 eV.", "A label such as Co1 counts that element's sites, in the structure's order.", "The formation energy is relative to ferromagnetic bcc Fe and ferromagnetic fcc Co (lower in r²SCAN than its usual form).", "r²SCAN puts the magnetic metals Cr, Fe and Co too low in energy beside many of their compounds, so one that has been made can seem unstable, most of all where that element is among its competing phases. In our tests, the formation energies of CoSb, Co₂P, Zr₂Co, HfCo₂, FeGe, FeSi and Cr₃Si lay about 0.1 to 0.2 eV per atom above measured ones, but those of Pt's alloys with Cr or Fe (CrPt₃, FePt, FePt₃ and Fe₃Pt) lay about as far below.", "r²SCAN can give a metal moments that are too large, or that the real one lacks, and can choose the wrong order."], "values": {"formation_energy_eV_per_atom": -0.089, "energy_above_hull_meV_per_atom": 58, "cohesive_energy_eV_per_atom": 4.8, "band_gap_eV": 0.0, "states_at_fermi_level_per_eV_per_atom": 0.71, "unenhanced_sommerfeld_coefficient_mJ_per_K2_per_mol_of_atoms": 1.67, "density_g_per_cm3": 8.56, "volume_Å3_per_atom": 11.24, "magnetic_order": "ferromagnetic", "kind_of_order_is_decided_in_this_method": true, "net_moment_μB_per_formula_unit": 6.62, "dimensions_of_bonding": 3, "is_polar": false, "nearest_neighbours_Å": {"Co–Co": 2.43, "Fe–Co": 2.43}, "neighbours": {"Fe": "10 Co (5 at 2.43 to 2.45 and 5 at 2.81 to 2.83 Å) and 4 Fe (2 at 2.45, 1 at 2.48 and 1 at 2.84 Å)", "Co1": "4 Fe (2 at 2.43 and 2 at 2.81 Å) and 10 Co (4 at 2.44, 2 at 2.45 and 4 at 2.81 Å)", "Co2": "6 Co (2 at 2.45, 2 at 2.46 and 2 at 2.82 Å) and 8 Fe (4 at 2.45 and 4 at 2.83 Å)", "Co3": "10 Co (6 at 2.43 to 2.46 and 4 at 2.81 to 2.83 Å) and 4 Fe (2 at 2.43 and 2 at 2.83 Å)"}, "lowest_mixture_of_other_formulas": [{"formula": "Fe3Co4", "space_group": "I4/mmm", "share_of_atoms": 0.778, "formation_energy_eV_per_atom": -0.189, "structure_is_from": "Alexandria"}, {"formula": "Co", "share_of_atoms": 0.222}], "energy_above_that_mixture_meV_per_atom": 58}, "structure": {"cell": {"a": 2.446, "b": 3.986, "c": 6.915, "beta": 89.86}, "sites": [["Fe", "2m", 0.331, 0, 0.3314], ["Co", "1a", 0, 0, 0], ["Co", "1f", 0, 0.5, 0.5], ["Co", "2n", 0.3396, 0.5, 0.8342]], "relaxed_in": "r²SCAN", "before_relaxation": {"source": "a calculated one from the Alexandria database", "space_group": "P2/m", "cell": {"a": 2.451, "b": 3.939, "c": 6.999, "beta": 91.75}, "sites": [["Fe", "2m", 0.3128, 0, 0.3328], ["Co", "1a", 0, 0, 0], ["Co", "1f", 0, 0.5, 0.5], ["Co", "2n", 0.399, 0.5, 0.8325]]}}, "notes_on_the_results": {"notes": ["Another structure of this formula, one from Alexandria in space group P4/mmm, lies 46 meV per atom below the crystal. That structure has a formation energy of −0.135 eV per atom and 11.3 Å³ per atom, and is listed with 6 atoms in its primitive cell. On its own mesh of k-points, that structure's gap is zero in r²SCAN."]}, "run_times": {"relaxation_and_ground_state": ["The learned potential PET-OMat, first guess at the structure, which DFT may not use (6 atoms): 4 s on 4 vCPUs (AMD EPYC).", "r²SCAN single point, 11 runs (6 atoms): from 12 s (150 k-points, spin-polarised) to 29 s (480 k-points, spin-polarised, light settings) on 4 vCPUs (Intel Xeon), summing to 4.3 min.", "r²SCAN single point, 28 runs (spin-polarised): from 7 s (12 atoms, 240 k-points, light settings) to 47 s (12 atoms, 660 k-points) on 16 vCPUs, summing to 6.7 min.", "r²SCAN relaxation, 4 runs (spin-polarised): from 14 s (6 atoms, 560 k-points, 6 steps) to 29 s (12 atoms, 320 k-points, 8 steps) on 16 vCPUs (Intel Xeon), summing to 94 s.", "r²SCAN single point with band energies, 2 runs (6 atoms, 1,260 k-points, bands at 425 k-points, spin-polarised): 28 s each on 16 vCPUs (Intel Xeon).", "Together these used 2.7 vCPU-hours."]}}